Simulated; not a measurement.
{"formula": "KLi2(OH)3", "space_group": "P2_1/m", "property": "large polarons", "method": {"name": "r²SCAN+rVV10, by Fröhlich's model and Feynman's solution of it, from the band masses, the Born charges and the vibrations at Γ, with the response to a field in r²SCAN", "program": "dft", "known_error": "In our tests on six simple semiconductors and halides, the electrons' coupling lay within 20% of the value that follows from measurements in five (listed by Devreese, arXiv:cond-mat/0004497) and was half of it in CuCl (whose measured phonon we took from memory), and holes, edges of d or f bands and compounds of Pb, Bi or Po weren't tested."}, "notes": ["Masses are in electron masses, at the polar phonons' energy from each band edge, and α is the Fröhlich coupling. The model leaves out short-range forces, which can trap a carrier whatever its α.", "Here k is in the reciprocal vectors of the cell that is given.", "The remaining notes are on the crystal's structure and ground state.", "The gap in r²SCAN+rVV10 is typically 20 to 30% too narrow, by our tests."], "caution": "The crystal's structure or ground state is in some doubt; see the notes after the results.", "values": {"electron_frohlich_coupling": 3.57, "electron_polaron_binding_meV": 196, "electron_polaron_mass_m_e": 1.2, "hole_frohlich_coupling": null, "hole_polaron_binding_meV": null, "hole_polaron_mass_m_e": null, "mean_longitudinal_polar_phonon_meV": 52}, "structure": {"cell": {"a": 5.663, "b": 5.034, "c": 5.946, "beta": 102.48}, "sites": [["K", "2e", 0.1579, 0.25, 0.2734], ["Li", "4f", 0.3487, 0.0043, 0.8156], ["O", "2e", 0.0881, 0.25, 0.7967], ["O", "2e", 0.6182, 0.25, 0.9207], ["O", "2e", 0.6763, 0.25, 0.4203], ["H", "2e", 0.6135, 0.25, 0.5586], ["H", "2e", 0.7806, 0.25, 0.8906], ["H", "2e", 0.9687, 0.25, 0.6518]], "relaxed_in": "r²SCAN+rVV10", "starting_structure": "a calculated one from the Materials Project"}, "ground_state": {"method": "r²SCAN+rVV10", "program": "dft", "energy_above_hull_meV_per_atom": 0, "magnetic_order": "none"}, "notes_on_the_results": {"notes": ["ε∞ is 2.41 and ε₀ is 7.66, and 1/ε∞ − 1/ε₀, as a mean over directions, is 0.284. The longitudinal polar modes that screen most lie between 21 and 108 meV. One mean stands for them only roughly.", "Electrons, at Γ: the conductivity mass is 0.54, and α uses ⟨√m⟩² = 0.54. Summed over the polar modes, α is 3.57, and with a mean phonon of 52 meV the length √(ħ/2mω) is 11.6 Å. The polaron is bound by 196 meV, and its mass is 1.2.", "Holes, at Γ: the conductivity mass is 3.3, and α uses ⟨√m⟩² = 4.6. Summed over the polar modes, α is 10.41, and with a mean phonon of 52 meV the length √(ħ/2mω) is 4.0 Å. The polaron is bound by 747 meV, and its mass is 3200. With the band's anisotropy, the coupling is taken to add to the polaron's mass as α = 15.60 would in a round band. By direction and band, the masses run from about 1.3 to 18 or more, so one mass stands for them only roughly. The polaron's binding and mass are unsure, since so strongly coupled a carrier may well trap itself and hop, which a large polaron's model doesn't describe. None of these numbers for the holes counts as a value, since in r²SCAN+rVV10 another valley at a point near k = (0.43, 0, 0.2), or a flat stretch of the band, lies within 0.05 eV of their edge, and the model leaves that out.", "The remaining notes are on the crystal's structure and ground state.", "Learned potentials relaxed some other structures of this formula and put them higher, and DFT didn't calculate them, so one may still be lower."]}, "run_times": {"this_property": ["r²SCAN+rVV10 finite-difference Γ-point phonons with their ground state (18 atoms, 60 k-points): 69 s on 16 vCPUs (AMD EPYC).", "r²SCAN DFPT permittivity and Born charges with their ground state (18 atoms, 60 k-points, further k-points of its own for the field's response): 10 s on 16 vCPUs (AMD EPYC).", "r²SCAN+rVV10 single point with band energies (18 atoms, 60 k-points, bands at 105 k-points): 7 s on 16 vCPUs (AMD EPYC).", "r²SCAN+rVV10 single point with band energies, 3 runs (18 atoms, 60 k-points): from 5 s (bands at 6 k-points) to 10 s (bands at 10 k-points) on 4 vCPUs (AMD EPYC), summing to 20 s.", "Together these used 24 vCPU-minutes."]}}